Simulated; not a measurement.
{"formula": "LaZn2Ga2", "space_group": "P4/nmm", "property": "plasma frequency and Fermi velocity", "method": {"name": "r²SCAN", "program": "The DFT code and BoltzTraP2 26.3.1", "known_error": "In our tests on 28 metals, its plasma frequencies missed the measured ones by 13% in the median and were mostly too high, most of all in the magnets Fe and FeSn, at 1.7 and 2.6 times the measured."}, "notes": ["BoltzTraP2 interpolated the bands from 1672 irreducible k-points. The sums over the Fermi surface are at 300 K, without spin–orbit coupling. The plasma frequency is Drude's, unscreened. All electrons are taken to have one mean free path λ, which isn't calculated. Correlations that make electrons heavier are left out."], "caution": "The crystal's structure or ground state is in some doubt; see the notes after the results.", "structure": {"origin_choice": 2, "cell": {"a": 4.298, "c": 10.545}, "sites": [["La", "2c", 0.25, 0.25, 0.2482], ["Zn", "2a", 0.75, 0.25, 0], ["Zn", "2c", 0.25, 0.25, 0.6336], ["Ga", "2b", 0.75, 0.25, 0.5], ["Ga", "2c", 0.25, 0.25, 0.8685]], "relaxed_in": "r²SCAN", "starting_structure": "a calculated one from the Alexandria database"}, "values": {"plasma_frequency_eV": 4.99, "rms_fermi_velocity_1e5_m_per_s": 8.0, "resistivity_times_mean_free_path_1e-16_ohm_m2": 16.5, "lowest_plasma_frequency_eV": 4.22, "highest_plasma_frequency_eV": 5.33, "resistivity_times_mean_free_path_along_best_axis_1e-16_ohm_m2": 14.9, "resistivity_times_mean_free_path_along_worst_axis_1e-16_ohm_m2": 21.3}, "ground_state": {"method": "r²SCAN", "program": "dft", "energy_above_hull_meV_per_atom": 17, "magnetic_order": "none"}, "notes_on_the_results": {"notes": ["The plasma frequency is 5.33 eV in the ab plane and 4.22 along c, with a root mean square of 4.99. On their own k-mesh, these sums have 0.29 states per eV and atom at the Fermi level.", "The resistivity times λ is 14.9 × 10⁻¹⁶ Ω m² in the ab plane and 21.3 along c, with a harmonic mean of 16.5.", "The remaining notes are on the crystal's structure and ground state.", "The crystal lies 17 meV per atom above another structure of this formula, one from Alexandria in space group I4/mmm."]}, "run_times": {"this_property": ["r²SCAN single point with band energies (10 atoms, 256 k-points, bands at 50 k-points): 24 s on 4 vCPUs (Intel Xeon).", "r²SCAN single point with band energies, 8 runs (10 atoms, 256 k-points): from 9 s (bands at 115 k-points) to 30 s (bands at 1,672 k-points) on 16 vCPUs, summing to 2.5 min.", "BoltzTraP2, band interpolation and Boltzmann transport, 5 runs (10 atoms, 4 bands): from 6 s (50 irreducible k-points) to 23 s (1,672 irreducible k-points) on 4 vCPUs (AMD EPYC), summing to 49 s.", "Together these used 44 vCPU-minutes."]}}